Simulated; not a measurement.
{"formula": "TlBiTe2", "space_group": "R-3m", "property": "point defect", "of": {"defect": "Tm on Bi's site"}, "method": {"name": "HSE06 supercell at one k-point, with the atoms held where r²SCAN+rVV10 left them after a search in PBEsol, and corrected for its size, with the 4f electrons of Tm held in the core, as many as Tm³⁺ has", "program": "VASP 6.6.1, with our DFT code for the band gap and the permittivities, and pydefect 0.10.1 for the correction", "known_error": "This sort of defect wasn't checked systematically, but donors' levels deeper than 0.1 eV were 0.3 eV from measured ones on average, and anion vacancies' 0.5 eV; any level at which the 4f shell of Tm gains or loses an electron is missing, and so is any charge that needs one."}, "notes": ["Charges from +2 to −2 were calculated, in a supercell of 48 atoms whose images lie 12.2 Å apart. There, at one mean-value k-point, away from Γ, VASP relaxed 15 defect structures with PBEsol, and then, with r²SCAN+rVV10, the best at each charge that the defect held. A relaxation stops, often at its first step in the second functional, once it is predicted to gain under 4 meV more in the first or 8 meV in the second, and that gain is counted. One that runs out of steps may have up to 50 meV left. The size correction (after Kumagai and Oba) uses a static permittivity of 65 to 114 by axis.", "The 4f electrons of Tm are held in the core, so any band edge, level or trapping that they would bring is left out.", "An electron that might trap itself beside it wasn't sought. Only the nearest neighbours are listed, so longer bonds may be left out.", "The remaining notes are on the crystal's structure and ground state.", "Without spin–orbit coupling, the gap in r²SCAN+rVV10 of a compound of Pb, Bi or Po can be far wider than the real one, as it is in PbTe and Bi₂Te₃.", "With spin–orbit coupling a gap in r²SCAN+rVV10 is usually too narrow, so it needn't be nearer the real one than the gap without."], "values": {"host_band_gap_eV": 0.67, "stable_charges": [0], "transition_levels": []}, "structure": {"cell": {"a": 4.522, "c": 23.504}, "sites": [["Tl", "3a", 0, 0, 0], ["Bi", "3b", 0, 0, 0.5], ["Te", "6c", 0, 0, 0.242]], "relaxed_in": "r²SCAN+rVV10", "starting_structure": "a calculated one from the Materials Project"}, "ground_state": {"method": "r²SCAN+rVV10", "program": "our DFT code", "energy_above_hull_meV_per_atom": 0, "magnetic_order": "none"}, "notes_on_the_results": {"notes": ["VASP then ran HSE06 on one of the defect's structures and on the perfect cell, with the atoms held. Those are the states that were stable in r²SCAN or might become so, and the hybrid hasn't tested any other charge. The valence-band top is the perfect cell's highest level, moved by r²SCAN's step from its k-point to the true top, and the gap of 0.7 eV is HSE06's by our DFT code. Spin–orbit coupling is left out, and may narrow that gap by up to about 1 eV.", "The defect is neutral at every Fermi level, with no level found in the gap. No positive state was found to be stable in the gap. No negative state was found to be stable in the gap.", "Counting from the valence-band top, the study from r²SCAN+rVV10's energies, in the same gap, has no level in the gap.", "At a charge of 0, it has 6 Te at 3.06 Å, where Bi had 6 Te at 3.15 Å."]}, "run_times": {"this_property": ["Our DFT code, r²SCAN single point, 2 runs (4 atoms): 7 s (64 k-points) and 10 s (256 k-points) on 4 vCPUs (AMD EPYC).", "Our DFT code, r²SCAN single point with band energies, 3 runs (4 atoms, 196 k-points): from 5 s (bands at 11 k-points) to 15 s (bands at 98 k-points) on 4 vCPUs (AMD EPYC), summing to 27 s.", "Our DFT code, HSE06 single point with band energies (4 atoms, 108 k-points, bands at 2 k-points): 33 s on 16 vCPUs (AMD EPYC).", "Our DFT code, r²SCAN single point with band energies (4 atoms, 196 k-points, bands at 4 k-points): 8 s on 4 vCPUs (Intel Xeon 6975P-C).", "Our DFT code, r²SCAN DFPT Γ-point phonons, permittivity and Born charges with their ground state (4 atoms, 256 k-points, further k-points of its own for the field's response): 3.3 min on 4 vCPUs (Intel Xeon Platinum 8175M).", "pydefect, finite-size charge corrections, 12 runs: 2 to 3 s each on 4 vCPUs, summing to 28 s.", "Its runs, timed or not, include those on the perfect crystal, and the semilocal search for the defect's structures."]}}